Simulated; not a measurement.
{"formula": "La2MgAl3", "space_group": "R-3m", "property": "orbital make-up of the electronic states", "method": {"name": "r²SCAN, with Löwdin's projections of the states", "program": "our DFT code", "known_error": "In our tests on 61 crystals, our DFT code and VASP agreed within 0.05 eV on a centre and 1 point on a share nine times in ten, but another choice of orbitals often changes a share by 10 to 60% of itself, and typically moves a centre by 0.1 eV, or by 0.3 for an early metal's d and 0.7 for a metal's p."}, "notes": ["Our DFT code projects the states on free atoms' orbitals, made orthogonal by Löwdin's method, and our own script averages over energy, so counts and shares are approximate.", "A shell's centre is the mean energy of the middle 80% of its filled states, over all its element's atoms, and its marks are the means around their 10% and 90% points. Its count includes its share of the bonds, so a formally empty shell has one too.", "Energies are from the Fermi level, and states are counted down to −12 eV, or −17 for La 5d and Al 3p. A shell may have gaps between its marks, so its centre is a mean and needn't be a level. Weight in a distant band can pull a mark far out, and the centre too.", "Densities of states are of both spins, and are converged to about 5%, except beside narrow peaks and in dips. Those at the Fermi level are averaged over about 0.1 eV, so beside a steep edge they take in its tail.", "The rest of the states lies in shells that aren't named, such as most elements' outer s, or in no orbital, as between the atoms. Most metals' empty p shells aren't projected on, so their neighbours' counts and shares take in part of that weight.", "The d shell of La is wide enough to take in part of the neighbours' states, so its weight in the filled states and at the Fermi level can be too high.", "The f shell of La is empty in the free atom, so its count is mixed in from other states, and its weight in the filled states and at the Fermi level depends much on the projection."], "structure": {"cell": {"a": 5.882, "c": 14.128}, "sites": [["La", "6c", 0, 0, 0.381], ["Mg", "3a", 0, 0, 0], ["Al", "9d", 0.5, 0, 0.5]], "relaxed_in": "r²SCAN", "starting_structure": "a calculated one from the Materials Project"}, "values": {"filled_shells": {"La 5d": {"electrons_per_atom": 2.5, "centre_eV": -1.87, "lower_mark_eV": -5.0, "upper_mark_eV": -0.4}, "La 4f": {"electrons_per_atom": 0.1, "centre_eV": -1.24, "lower_mark_eV": -3.5, "upper_mark_eV": -0.2}, "Al 3p": {"electrons_per_atom": 2.3, "centre_eV": -2.42, "lower_mark_eV": -5.9, "upper_mark_eV": -0.7}}, "states_at_the_fermi_level_per_eV_per_atom": 0.52, "mean_states_per_eV_per_atom_in_ranges_from_the_fermi_level": {"−1.5 to 0 eV": 0.57, "−0.3 to 0 eV": 0.39, "0 to 0.3 eV": 0.59, "0 to 1.5 eV": 0.78}, "shares_at_the_fermi_level_percent": {"La 5d": 50, "Al 3p": 31, "La 4f": 5, "the rest": 14}, "states_at_the_fermi_level_per_eV_per_atom_of_its_element": {"La 5d": 0.77, "La 4f": 0.084, "Al 3p": 0.33}}, "ground_state": {"method": "r²SCAN", "program": "our DFT code", "energy_above_hull_meV_per_atom": 0, "magnetic_order": "none"}, "notes_on_the_results": {"notes": ["Within 1.5 eV of the Fermi level the density of states, per eV and atom and averaged over about 0.1 eV, is highest (1.10) at the upper end of that range. Within 1.5 eV of the Fermi level it is lowest (0.38) at −0.15 eV."]}, "run_times": {"this_property": ["Our DFT code, r²SCAN single point with density of states (6 atoms, 8×8×8 k-mesh, 14×14×14 k-mesh for the density of states): 9 s on 16 vCPUs (AMD EPYC)."]}}